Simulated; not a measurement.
{"title": "Ge₂H₆(g) + H* → GeH₃* + GeH₄(g), at a surface Si atom on H-covered Si(001)-2×1, strained by +1.5% in its plane", "sort": "exchange with a surface group", "process": "epitaxy on Si from the vapour, or its doping, pretreatment or contamination", "equation": "Ge₂H₆(g) + H* → GeH₃* + GeH₄(g)", "surface": "H-covered Si(001)-2×1, strained by +1.5% in its plane: rows of dimers, eight to a cell. Each dangling bond bears H. The site is a surface Si atom. In the equation, * marks a group on the surface.", "molecules": ["digermane"], "series": [{"series": "exchange with a surface group, as the strain changes (reaction: Ge₂H₆(g) + H* → GeH₃* + GeH₄(g); crystal: Si; face: (001)-2×1; cover of the other sites: H; at a surface Si atom)", "what_changes": "the strain", "here": "strained by +1.5% in its plane"}, {"series": "exchange with a surface group, as the reaction changes (crystal: Si; face: (001)-2×1; cover of the other sites: H; strain: strained by +1.5% in its plane; at a surface Si atom)", "what_changes": "the reaction", "here": "Ge₂H₆(g) + H* → GeH₃* + GeH₄(g)"}], "method": {"slab": "The slab has 7 atomic layers, and was built, before its strain, at the bulk's r²SCAN+rVV10 lattice constants. Its lowest two layers are held, as is the underside's ending of H. The top's reconstruction and cover were chosen, and weren't tested against others. For this record DFT relaxed all but the 64 held atoms of the slab's 160 (Si₁₁₂H₄₈), in a periodic cell of 15.61 by 15.61 Å at 90° (2.44 nm²) that is 30 Å high.", "dft": "Plane-wave PAW DFT in our DFT code, with a cutoff of 510 eV (around which the plane waves fade out), the single k-point (0.25, 0.25), Gaussian smearing of 0.02 eV and a dipole correction. Each gas is one molecule in a box, at the same cutoff. Structures were converged on r²SCAN+rVV10's own forces, to 0.03 eV/Å unless a doubt says otherwise, by our optimiser, in which a learned potential only chooses the next point. Each energy is then a single point with a search for lower electronic states, magnetic ones included. The values in HSE06-D3(BJ), rev-vdW-DF2, RPBE and ωB97M-V are such single points on r²SCAN+rVV10's structures, and not those methods' own minima or saddles. RPBE has no dispersion term, so can put a state that dispersion binds, as it does a large adsorbed molecule, far too high.", "search": "Paths were searched with the potential PET-MAD (PET-MAD-S 1.6, learned from r²SCAN without spin), with D3(BJ) added. From 2 choices of reacting atoms it relaxed 144 poses with the bonds half made, tried to climb from 17 of them to saddles, and drove the bonds from 10 other starts, and found 6 paths, repeats included. The choices were of these sorts: the two bonds swap partners; the molecule's Ge atom gives one of its own H atoms to the leaving group, and takes the surface's. 5 of the lowest paths were then tried in DFT. The record gives one that runs downhill from the gas if there is one, and otherwise the lowest, preferring those without side reactions. Each saddle has a negative curvature in DFT, and was followed down on both sides. A lower path, or another reaction altogether, may exist. Any barrier between the gas and the path's start wasn't searched for in DFT.", "clusters": "A value “on a cluster” is the slab's in ωB97M-V, plus the named method's less ωB97M-V's on H16Ge2Si4, which is cut from each structure around the reacting atoms, with H on its 8 cut bonds. A gas is its own cluster. Those runs are our DFT code's, all-electron and scalar-relativistic, with the functionals in x2c-TZVPPall with added diffuse functions, and with no counterpoise correction. CCSD(T) is on restricted Hartree–Fock orbitals, with a frozen core and frozen natural orbitals, in x2c-TZVPPall, and MP2 adds the step to x2c-QZVPPall with diffuse functions, without extrapolating. Whatever the cluster leaves out, such as most of a molecule's binding by dispersion, stays the hybrid's. As a test of the cut, the change from r²SCAN+rVV10 to ωB97M-V in the barrier differs by 0.06 eV between cluster and slab, or 4% of that value.", "zero_point_terms": "They are harmonic, from the vibrations of 14 atoms at and around the reacting bonds, with all the others held. Each is for r²SCAN+rVV10's own states, and needn't suit a method whose value is between others.", "warnings": "The optimiser's points go through the program's interface for dynamics, which can warn of a trajectory's energy whenever the search jumps to an unrelated structure. A real change of electronic state at a given structure shows against its single point, and is then listed as a doubt."}, "known_errors": ["This sort of step hasn't been checked against measurements. Where 17 of our saddles' energies from the gas were set against experiments, mostly for small molecules on silicon and metals, r²SCAN+rVV10 was off by 0.38 eV on average (70% of their mean size), and too low in 16. On the same structures the error was 0.30 eV (55%) in rev-vdW-DF2, 0.28 eV (51%) in RPBE.", "In 94 random steps of this kind, a second search with two to four times the tries found a path more than 0.1 eV lower, or one with no barrier, in 6, where barriers averaged 1.0 eV. Six slower ones hadn't ended, and neither search can find a mechanism that wasn't among its routes.", "On our structures, mostly of non-metals, VASP's single points repeated 133 of r²SCAN+rVV10's barriers to 0.008 eV on average (1% of their mean size), and 159 reaction energies to 0.012 eV (1%). A finer k-mesh moved such values by under 0.01 eV on average (under 1%), and by 0.17 eV at most.", "Energies are electronic ones, extrapolated to no smearing, with no zero-point, thermal or entropy terms and no spin–orbit coupling. They hold for this slab and coverage, and the slab's size wasn't varied for this case."], "reacting_bonds": {"site_and_mechanism": "the molecule's Ge atom gives one of its own H atoms to the leaving group, and takes the surface's", "bonds_to_form": ["Ge161–Si11", "Ge161–H159", "H166–Ge162"], "bonds_to_break": ["Ge161–Ge162", "Ge161–H166", "Si11–H159"]}, "outcome": "Two saddles were found on the path.", "values": [{"quantity": "barrier", "definition": "The energy of saddle 1 less that of the path's start. It's the path's largest rise from a minimum to a later saddle.", "eV": {"r²SCAN+rVV10": 1.63, "CCSD(T) on a cluster": 1.84, "HSE06-D3(BJ)": 1.71, "rev-vdW-DF2": 1.45, "RPBE": 1.23, "ωB97M-V": 1.84}, "agreement": "The slab's 4 methods with dispersion span 0.39 eV, or 24% of r²SCAN+rVV10's value.", "zero_point_term_to_add_eV": {"r²SCAN+rVV10": -0.1}}, {"quantity": "saddle's energy from the gas", "definition": "The energy of saddle 1 less that of the reactants apart. It's negative where the saddle lies below the gas's level.", "eV": {"r²SCAN+rVV10": 1.27, "CCSD(T) on a cluster": 1.33, "HSE06-D3(BJ)": 1.15, "rev-vdW-DF2": 1.08, "RPBE": 1.59, "ωB97M-V": 1.32}, "agreement": "The slab's 4 methods with dispersion agree on the sign, and span 0.24 eV, or 19% of r²SCAN+rVV10's value. RPBE, without dispersion, has the same sign as r²SCAN+rVV10.", "zero_point_term_to_add_eV": {"r²SCAN+rVV10": -0.07}}, {"quantity": "reverse barrier", "definition": "The energy of saddle 1 less that of the path's end. It's the largest such rise on the way back from the path's end.", "eV": {"r²SCAN+rVV10": 1.63, "CCSD(T) on a cluster": 1.81, "HSE06-D3(BJ)": 1.74, "rev-vdW-DF2": 1.47, "RPBE": 1.39, "ωB97M-V": 1.78}, "agreement": "The slab's 4 methods with dispersion span 0.31 eV, or 19% of r²SCAN+rVV10's value.", "zero_point_term_to_add_eV": {"r²SCAN+rVV10": -0.08}}, {"quantity": "largest rise", "definition": "Each method's own largest rise from one state to a later one, between the reactants and the products, among the states that it calculated. In r²SCAN+rVV10 it's from the path's start to saddle 1.", "eV": {"r²SCAN+rVV10": 1.63, "CCSD(T) on a cluster": 1.84, "HSE06-D3(BJ)": 1.71, "rev-vdW-DF2": 1.45, "RPBE": 1.59, "ωB97M-V": 1.84}, "agreement": "The slab's 4 methods with dispersion span 0.39 eV, or 24% of r²SCAN+rVV10's value.", "zero_point_term_to_add_eV": {"r²SCAN+rVV10": -0.1}}, {"quantity": "adsorption energy", "definition": "The energy of the path's start less that of the reactants apart. It's negative where the gas binds, before it reacts. Only places near the reacting sites were searched.", "eV": {"r²SCAN+rVV10": -0.37, "CCSD(T) on a cluster": -0.51, "HSE06-D3(BJ)": -0.56, "rev-vdW-DF2": -0.37, "RPBE": 0.36, "ωB97M-V": -0.51}, "agreement": "The slab's 4 methods with dispersion agree on the sign, and span 0.19 eV, or 51% of r²SCAN+rVV10's value. RPBE, without dispersion, has the opposite sign to r²SCAN+rVV10.", "zero_point_term_to_add_eV": {"r²SCAN+rVV10": 0.02}}, {"quantity": "reaction energy", "definition": "The energy of the products apart less that of the reactants apart. It's negative where the step releases energy. The surface after was relaxed from this path's end, and may not be in its lowest form.", "eV": {"r²SCAN+rVV10": -0.15, "CCSD(T) on a cluster": -0.18, "HSE06-D3(BJ)": -0.26, "rev-vdW-DF2": -0.17, "RPBE": 0.03, "ωB97M-V": -0.16}, "agreement": "The slab's 4 methods with dispersion agree on the sign, and span 0.11 eV, or 73% of r²SCAN+rVV10's value.", "zero_point_term_to_add_eV": {"r²SCAN+rVV10": -0.02}}, {"quantity": "reaction energy before anything leaves", "definition": "The energy of the path's end less that of the reactants apart.", "eV": {"r²SCAN+rVV10": -0.36, "CCSD(T) on a cluster": -0.47, "HSE06-D3(BJ)": -0.59, "rev-vdW-DF2": -0.39, "RPBE": 0.21, "ωB97M-V": -0.46}, "agreement": "The slab's 4 methods with dispersion agree on the sign, and span 0.23 eV, or 64% of r²SCAN+rVV10's value. RPBE, without dispersion, has the opposite sign to r²SCAN+rVV10.", "zero_point_term_to_add_eV": {"r²SCAN+rVV10": 0.01}}, {"quantity": "desorption energy of what leaves", "definition": "The energy of the products apart less that of the path's end. It includes the surface's relaxation afterwards, and no barrier to it was searched for.", "eV": {"r²SCAN+rVV10": 0.21, "CCSD(T) on a cluster": 0.29, "HSE06-D3(BJ)": 0.33, "rev-vdW-DF2": 0.22, "RPBE": -0.18, "ωB97M-V": 0.29}, "agreement": "The slab's 4 methods with dispersion agree on the sign, and span 0.12 eV, or 57% of r²SCAN+rVV10's value. RPBE, without dispersion, has the opposite sign to r²SCAN+rVV10.", "zero_point_term_to_add_eV": {"r²SCAN+rVV10": -0.03}}], "rate_constants": {"about": "log₁₀ of rates in s⁻¹ over one saddle at one site, by harmonic transition-state theory. Each takes its method's energies, and r²SCAN+rVV10's quantum vibrations of the atoms that the zero-point terms cover, with those under 50 cm⁻¹ raised to that. The spread is that of the methods with dispersion. It isn't the whole error, since tunnelling, other paths, anharmonic motion and the other atoms' entropy are left out. None is given where a barrier is too low for the theory, or from a molecule that the method binds by under 3kT. They haven't been checked against measurements, and aren't rates of growth or etching.", "tables": [{"of": "From the gas over saddle 1. It's for a free site and an ideal gas at 1 Torr, and holds while adsorbed molecules mostly desorb again. None is given where they would mostly fill the site.", "rates": [{"celsius": 400, "log10_per_second": {"r²SCAN+rVV10": -6.6, "CCSD(T) on a cluster": -7.1, "HSE06-D3(BJ)": -5.7, "rev-vdW-DF2": -5.2, "RPBE": -9.0, "ωB97M-V": -7.0}, "spread_in_decades": 1.9}, {"celsius": 600, "log10_per_second": {"r²SCAN+rVV10": -4.2, "CCSD(T) on a cluster": -4.6, "HSE06-D3(BJ)": -3.6, "rev-vdW-DF2": -3.2, "RPBE": -6.1, "ωB97M-V": -4.6}, "spread_in_decades": 1.4}, {"celsius": 800, "log10_per_second": {"r²SCAN+rVV10": -2.7, "CCSD(T) on a cluster": -3.0, "HSE06-D3(BJ)": -2.2, "rev-vdW-DF2": -1.9, "RPBE": -4.3, "ωB97M-V": -3.0}, "spread_in_decades": 1.1}, {"celsius": 1000, "log10_per_second": {"r²SCAN+rVV10": -1.7, "CCSD(T) on a cluster": -1.9, "HSE06-D3(BJ)": -1.2, "rev-vdW-DF2": -0.9, "RPBE": -3.0, "ωB97M-V": -1.9}, "spread_in_decades": 1.0}]}, {"of": "From the path's start over saddle 1. The molecule can desorb instead, so this doesn't rank gases by how readily they react.", "rates": [{"celsius": 400, "log10_per_second": {"r²SCAN+rVV10": 2.0, "CCSD(T) on a cluster": 0.4, "HSE06-D3(BJ)": 1.4, "rev-vdW-DF2": 3.3, "RPBE": null, "ωB97M-V": 0.4}, "spread_in_decades": 2.9}, {"celsius": 600, "log10_per_second": {"r²SCAN+rVV10": 4.7, "CCSD(T) on a cluster": 3.5, "HSE06-D3(BJ)": 4.3, "rev-vdW-DF2": 5.8, "RPBE": null, "ωB97M-V": 3.5}, "spread_in_decades": 2.3}, {"celsius": 800, "log10_per_second": {"r²SCAN+rVV10": 6.4, "CCSD(T) on a cluster": 5.4, "HSE06-D3(BJ)": 6.1, "rev-vdW-DF2": 7.3, "RPBE": null, "ωB97M-V": 5.5}, "spread_in_decades": 1.9}, {"celsius": 1000, "log10_per_second": {"r²SCAN+rVV10": 7.6, "CCSD(T) on a cluster": 6.8, "HSE06-D3(BJ)": 7.3, "rev-vdW-DF2": 8.3, "RPBE": null, "ωB97M-V": 6.8}, "spread_in_decades": 1.5}]}, {"of": "Backwards from the path's end over saddle 1. The molecule can desorb instead, so this doesn't rank gases by how readily they react.", "rates": [{"celsius": 400, "log10_per_second": {"r²SCAN+rVV10": 0.8, "CCSD(T) on a cluster": -0.6, "HSE06-D3(BJ)": 0.0, "rev-vdW-DF2": 2.0, "RPBE": null, "ωB97M-V": -0.3}, "spread_in_decades": 2.6}, {"celsius": 600, "log10_per_second": {"r²SCAN+rVV10": null, "CCSD(T) on a cluster": 2.5, "HSE06-D3(BJ)": 2.9, "rev-vdW-DF2": null, "RPBE": null, "ωB97M-V": 2.6}}, {"celsius": 800, "log10_per_second": {"r²SCAN+rVV10": null, "CCSD(T) on a cluster": null, "HSE06-D3(BJ)": 4.7, "rev-vdW-DF2": null, "RPBE": null, "ωB97M-V": null}}]}]}, "notes": ["Where two minima follow each other on the path, the saddle between them wasn't located. They can differ in conformation or in bonding."], "states": {"about": "All of these are r²SCAN+rVV10's, unless a key names another method. An atom's number is its place in the cell, and a bonded neighbour is any atom within about 1.3 times the sum of the covalent radii, which at a saddle can be a mere contact. Energies count from the surface before the step, with any arriving gas far away. An imaginary wavenumber is from DFT's curvature along a direction that the optimiser's model gave, so its size is a lower limit. Stiff vibrations are the harmonic ones above 1300 cm⁻¹, of the atoms around the reacting bonds alone. Bader's charges are left out where their basins were doubtful, and on a slab with covalent bonds between like atoms, where their signs can mislead. Löwdin's are on another scale, and are too positive by the electrons that their orbitals miss, as their mean shows. A slab's gap and edges are those of the whole thin slab at its k-points, surface states and underside included, so they aren't the material's own. Those points omit Γ, so they can overstate even the slab's gap, and serve only to compare states. Where a molecule has no bound empty level, its LUMO is a state of its box. The dipole is the whole cell's, and is positive where its positive end is on top.", "in_order": [{"state": "the surface before the step", "is": "a minimum", "lengths_Å": {"Si11–H159": 1.49}, "stiff_vibrations_per_cm": [2151, 2158], "bonded_neighbours_Å": {"Si11": "H159 1.49, Si23 2.37, Si27 2.37, Si12 2.42", "H159": "Si11 1.49"}, "loewdin_charges_e": {"Si11": 0.15, "H159": -0.04, "mean of all atoms": 0.04}, "gap_eV": {"r²SCAN+rVV10": 1.82, "HSE06-D3(BJ)": 2.27}, "band_edges_from_the_vacuum_eV": {"r²SCAN+rVV10": {"highest_filled": -5.42, "lowest_empty": -3.6}, "HSE06-D3(BJ)": {"highest_filled": -5.66, "lowest_empty": -3.39}}, "dipole_e_Å": 0.18}, {"state": "the arriving gas", "is": "a molecule of Ge₂H₆", "lengths_Å": {"H166–Ge162": 3.26, "Ge161–Ge162": 2.4, "Ge161–H166": 1.52}, "stiff_vibrations_per_cm": [2136, 2141, 2145, 2146, 2155, 2156], "bonded_neighbours_Å": {"Ge161": "H168 1.52, H167 1.52, H166 1.52, Ge162 2.40", "Ge162": "H164 1.52, H165 1.52, H163 1.52, Ge161 2.40", "H166": "Ge161 1.52"}, "loewdin_charges_e": {"Ge161": 0.28, "Ge162": 0.28, "H166": -0.04, "mean of all atoms": 0.04}, "homo_lumo_gap_eV": {"r²SCAN+rVV10": 6.99, "HSE06-D3(BJ)": 7.16}}, {"state": "the path's start", "is": "a minimum", "energy_eV": -0.37, "lengths_Å": {"Ge161–Si11": 4.66, "Ge161–H159": 3.69, "H166–Ge162": 3.28, "Ge161–Ge162": 2.41, "Ge161–H166": 1.53, "Si11–H159": 1.49}, "stiff_vibrations_per_cm": [2103, 2112, 2128, 2134, 2136, 2143, 2153, 2160], "bonded_neighbours_Å": {"Si11": "H159 1.49, Si23 2.37, Si27 2.37, Si12 2.41", "H159": "Si11 1.49", "Ge161": "H167 1.53, H166 1.53, H168 1.53, Ge162 2.41", "Ge162": "H165 1.53, H164 1.53, H163 1.53, Ge161 2.41", "H166": "Ge161 1.53"}, "loewdin_charges_e": {"Si11": 0.15, "H159": -0.05, "Ge161": 0.25, "Ge162": 0.25, "H166": -0.03, "mean of all atoms": 0.04}, "gap_eV": {"r²SCAN+rVV10": 1.82, "HSE06-D3(BJ)": 2.27}, "dipole_e_Å": 0.19}, {"state": "saddle 1", "is": "a saddle", "energy_eV": 1.27, "lengths_Å": {"Ge161–Si11": 4.27, "Ge161–H159": 3.08, "H166–Ge162": 2.17, "Ge161–Ge162": 2.66, "Ge161–H166": 1.57, "Si11–H159": 1.49}, "angles_deg": {"Ge162–Ge161–Si11": 132, "H166–Ge161–Si11": 173, "H159–Si11–Ge161": 30, "Ge162–Ge161–H159": 143, "H166–Ge161–H159": 161, "Si11–H159–Ge161": 135, "Ge161–Ge162–H166": 36, "Ge161–H166–Ge162": 89}, "imaginary_wavenumber_per_cm": 257, "stiff_vibrations_per_cm": [1963, 1997, 2014, 2107, 2134, 2144, 2145, 2156], "bonded_neighbours_Å": {"Si11": "H159 1.49, Si27 2.37, Si23 2.37, Si12 2.41", "H159": "Si11 1.49", "Ge161": "H167 1.56, H168 1.56, H166 1.57, Ge162 2.66", "Ge162": "H164 1.53, H165 1.53, H163 1.53, Ge161 2.66", "H166": "Ge161 1.57"}, "loewdin_charges_e": {"Si11": 0.15, "H159": -0.05, "Ge161": 0.04, "Ge162": 0.45, "H166": 0.0, "mean of all atoms": 0.04}, "gap_eV": {"r²SCAN+rVV10": 1.82, "HSE06-D3(BJ)": 2.27}, "dipole_e_Å": 0.21}, {"state": "intermediate 1", "is": "a minimum", "energy_eV": 1.02, "lengths_Å": {"Ge161–Si11": 3.2, "Ge161–H159": 1.93, "H166–Ge162": 1.56, "Ge161–Ge162": 3.31, "Ge161–H166": 2.06, "Si11–H159": 1.55}}, {"state": "intermediate 2", "is": "a minimum", "energy_eV": 0.89, "lengths_Å": {"Ge161–Si11": 3.0, "Ge161–H159": 1.83, "H166–Ge162": 1.52, "Ge161–Ge162": 5.45, "Ge161–H166": 4.03, "Si11–H159": 1.6}}, {"state": "saddle 2", "is": "a saddle", "energy_eV": 1.07, "lengths_Å": {"Ge161–Si11": 2.63, "Ge161–H159": 1.55, "H166–Ge162": 1.52, "Ge161–Ge162": 5.65, "Ge161–H166": 4.25, "Si11–H159": 2.45}, "angles_deg": {"Ge162–Ge161–Si11": 100, "H166–Ge161–Si11": 105, "H159–Si11–Ge161": 35, "Ge162–Ge161–H159": 160, "H166–Ge161–H159": 168, "Si11–H159–Ge161": 79, "Ge161–Ge162–H166": 21, "Ge161–H166–Ge162": 152}, "imaginary_wavenumber_per_cm": 442, "stiff_vibrations_per_cm": [2018, 2045, 2054, 2137, 2149, 2157, 2165, 2167], "bonded_neighbours_Å": {"Si11": "Si23 2.37, Si27 2.37, Si12 2.42, Ge161 2.63", "H159": "Ge161 1.55", "Ge161": "H167 1.55, H159 1.55, H168 1.55, Si11 2.63", "Ge162": "H166 1.52, H164 1.52, H165 1.52, H163 1.53", "H166": "Ge162 1.52"}, "loewdin_charges_e": {"Si11": 0.19, "H159": -0.02, "Ge161": 0.08, "Ge162": 0.36, "H166": -0.04, "mean of all atoms": 0.04}, "gap_eV": {"r²SCAN+rVV10": 1.81, "HSE06-D3(BJ)": 2.26}, "dipole_e_Å": 0.2}, {"state": "the path's end", "is": "a minimum", "energy_eV": -0.36, "lengths_Å": {"Ge161–Si11": 2.37, "Ge161–H159": 1.53, "H166–Ge162": 1.52, "Ge161–Ge162": 5.69, "Ge161–H166": 4.32, "Si11–H159": 3.25}, "stiff_vibrations_per_cm": [2116, 2130, 2134, 2136, 2150, 2157, 2166, 2168], "bonded_neighbours_Å": {"Si11": "Si23 2.37, Si27 2.37, Si12 2.41, Ge161 2.37", "H159": "Ge161 1.53", "Ge161": "H159 1.53, H167 1.53, H168 1.53, Si11 2.37", "Ge162": "H166 1.52, H164 1.52, H165 1.52, H163 1.53", "H166": "Ge162 1.52"}, "loewdin_charges_e": {"Si11": 0.04, "H159": -0.03, "Ge161": 0.25, "Ge162": 0.36, "H166": -0.04, "mean of all atoms": 0.04}, "gap_eV": {"r²SCAN+rVV10": 1.82, "HSE06-D3(BJ)": 2.27}, "dipole_e_Å": 0.18}, {"state": "the surface after the step", "is": "a minimum", "lengths_Å": {"Ge161–Si11": 2.37, "Ge161–H159": 1.53, "Si11–H159": 3.25}, "stiff_vibrations_per_cm": [2115, 2129, 2133, 2149], "bonded_neighbours_Å": {"Si11": "Ge161 2.37, Si23 2.37, Si27 2.37, Si12 2.41", "H159": "Ge161 1.53", "Ge161": "H159 1.53, H167 1.53, H168 1.53, Si11 2.37"}, "loewdin_charges_e": {"Si11": 0.04, "H159": -0.03, "Ge161": 0.25, "mean of all atoms": 0.04}, "gap_eV": {"r²SCAN+rVV10": 1.82, "HSE06-D3(BJ)": 2.27}, "band_edges_from_the_vacuum_eV": {"r²SCAN+rVV10": {"highest_filled": -5.42, "lowest_empty": -3.6}, "HSE06-D3(BJ)": {"highest_filled": -5.67, "lowest_empty": -3.4}}, "dipole_e_Å": 0.17}, {"state": "the leaving gas", "is": "a molecule of GeH₄", "lengths_Å": {"H166–Ge162": 1.52}, "stiff_vibrations_per_cm": [2164, 2174, 2175, 2177], "bonded_neighbours_Å": {"Ge162": "H163 1.52, H166 1.52, H165 1.52, H164 1.52", "H166": "Ge162 1.52"}, "loewdin_charges_e": {"Ge162": 0.39, "H166": -0.04, "mean of all atoms": 0.04}, "homo_lumo_gap_eV": {"r²SCAN+rVV10": 8.5, "HSE06-D3(BJ)": 8.67}}]}, "structures": {"about": "Positions in Å of the reacting groups and the atoms that hold them, with the vacuum along +z. The slab is periodic in its plane, so two bonded atoms may be printed a cell apart. The minima and saddles are r²SCAN+rVV10's.", "the path's start": "Si11 8.55 7.80 14.88; Si12 10.97 7.80 14.88; Si23 7.93 5.85 13.69; Si27 7.92 9.75 13.68; H159 8.04 7.81 16.29; Ge161 5.87 5.13 17.60; Ge162 5.83 2.72 17.65; H163 5.85 2.16 16.22; H164 7.06 2.18 18.38; H165 4.57 2.21 18.34; H166 4.64 5.71 18.31; H167 7.13 5.67 18.27; H168 5.85 5.63 16.15", "saddle 1": "Si11 8.55 7.81 14.88; Si12 10.97 7.80 14.88; Si23 7.92 5.85 13.69; Si27 7.92 9.76 13.68; H159 8.05 7.82 16.28; Ge161 6.17 6.03 17.95; Ge162 5.65 3.49 18.56; H163 6.32 2.61 17.51; H164 6.23 3.19 19.94; H165 4.15 3.23 18.57; H166 5.19 5.55 19.08; H167 7.42 5.17 18.30; H168 5.60 5.23 16.74", "saddle 2": "Si11 8.54 7.80 14.89; Si12 10.95 7.80 14.87; Si23 7.92 5.86 13.67; Si27 7.92 9.75 13.68; H159 8.50 9.01 17.02; Ge161 7.62 7.78 17.35; Ge162 5.87 2.42 17.67; H163 5.85 2.09 16.19; H164 7.12 1.83 18.31; H165 4.62 1.83 18.33; H166 5.87 3.93 17.86; H167 8.51 6.56 17.01; H168 6.53 7.78 16.24", "the path's end": "Si11 8.54 7.80 14.88; Si12 10.96 7.80 14.87; Si23 7.93 5.85 13.67; Si27 7.92 9.75 13.68; H159 8.18 9.00 17.88; Ge161 7.73 7.77 17.11; Ge162 5.86 2.42 17.67; H163 5.85 2.09 16.18; H164 7.12 1.83 18.30; H165 4.62 1.83 18.32; H166 5.87 3.93 17.85; H167 8.23 6.53 17.84; H168 6.20 7.74 17.11"}, "run_times": ["relaxations with the learned potential PET-MAD and D3(BJ) (160 atoms): 24 s on 8 vCPUs (Intel Xeon).", "search for the step's paths with the learned potential PET-MAD and D3(BJ) (168 atoms): 4,084 s on 16 vCPUs (AMD EPYC).", "r²SCAN+rVV10 relaxation in our DFT code, with the learned potential PET-MAD choosing the steps, 5 runs (160 to 168 atoms): 72 to 402 s each on 16 vCPUs (AMD EPYC 9R45, Intel Xeon, Intel Xeon Platinum 8259CL, Intel Xeon Platinum 8488C).", "r²SCAN+rVV10 single point in our DFT code, with a search for lower electronic states, 11 runs (160 to 168 atoms): 121 to 617 s each on 16 vCPUs (AMD EPYC, Intel Xeon, Intel Xeon 6975P-C, Intel Xeon Platinum 8259CL).", "r²SCAN+rVV10 relaxation of a molecule in our DFT code, with the learned potential PET-MAD choosing the steps, 2 runs (5 to 8 atoms): 21 to 103 s each on 8 vCPUs (AMD EPYC, Intel Xeon).", "r²SCAN+rVV10 single point of a molecule in our DFT code, with a search for lower electronic states, 2 runs (5 to 8 atoms): 20 to 64 s each on 8 vCPUs (AMD EPYC, Intel Xeon).", "r²SCAN+rVV10 search for saddles and their ends in our DFT code, with the learned potential PET-MAD choosing the steps (168 atoms): 2,146 s on 16 vCPUs (AMD EPYC).", "rev-vdW-DF2 single point of a molecule in our DFT code, with a search for lower electronic states, 2 runs (5 to 8 atoms): 14 to 18 s each on 8 vCPUs (AMD EPYC, Intel Xeon).", "RPBE single point of a molecule in our DFT code, with a search for lower electronic states, 2 runs (5 to 8 atoms): 6 to 10 s each on 8 vCPUs (AMD EPYC, Intel Xeon).", "HSE06-D3(BJ) single point of a molecule in our DFT code, with a search for lower electronic states, 2 runs (5 to 8 atoms): 18 to 20 s each on 8 vCPUs (AMD EPYC, Intel Xeon).", "ωB97M-V single point of a molecule in our DFT code, with a search for lower electronic states, 2 runs (5 to 8 atoms): 39 to 56 s each on 8 vCPUs (AMD EPYC, Intel Xeon).", "rev-vdW-DF2 single point in our DFT code, with a search for lower electronic states (160 atoms): 180 s on 16 vCPUs (Intel Xeon Platinum 8488C).", "RPBE single point in our DFT code, with a search for lower electronic states (160 atoms): 97 s on 16 vCPUs (Intel Xeon 6975P-C).", "HSE06-D3(BJ) single point in our DFT code, with a search for lower electronic states (160 atoms): 573 s on 16 vCPUs (AMD EPYC).", "a run of our DFT code that needed more memory, 2 runs (160 to 163 atoms): 972 to 974 s each on 16 vCPUs (AMD EPYC 9R45, Intel Xeon 6975P-C).", "ωB97M-V single point in our DFT code, with a search for lower electronic states (160 atoms): 3,137 s on 32 vCPUs (Intel Xeon).", "rev-vdW-DF2 single points on 5 structures in our DFT code, with a search for lower electronic states (168 atoms): 998 s on 16 vCPUs (AMD EPYC 9755).", "RPBE single points on 5 structures in our DFT code, with a search for lower electronic states (168 atoms): 306 s on 16 vCPUs (AMD EPYC 9R45).", "HSE06-D3(BJ) single points on 5 structures in our DFT code, with a search for lower electronic states (168 atoms): 5,179 s on 16 vCPUs (Intel Xeon 6975P-C).", "ωB97M-V single points on 5 structures in our DFT code, with a search for lower electronic states (168 atoms): 17,100 s on 32 vCPUs (AMD EPYC 9755).", "r²SCAN+rVV10 force constants by finite differences in our DFT code, 6 runs (160 to 168 atoms): 778 to 3,700 s each on 16 vCPUs (AMD EPYC, AMD EPYC 9755, Intel Xeon, Intel Xeon 6975P-C).", "r²SCAN+rVV10 force constants by finite differences in our DFT code, 2 runs (5 to 8 atoms): 94 to 106 s each on 8 vCPUs (AMD EPYC, Intel Xeon).", "single points of a molecule or a capped cluster in HSE06-D3(BJ), ωB97M-V, r²SCAN+rVV10, in a triple-zeta basis, in our DFT code, 8 runs (5 to 22 atoms): 5 to 38 s each on 8 vCPUs (AMD EPYC, Intel Xeon).", "CCSD(T) of a molecule or a capped cluster in a triple-zeta basis, with MP2 in a quadruple-zeta one, in our DFT code, 3 runs (5 to 14 atoms): 8 to 72 s each on 8 vCPUs (AMD EPYC, AMD EPYC 9755, Intel Xeon).", "CCSD(T) of a molecule or a capped cluster in a triple-zeta basis, with MP2 in a quadruple-zeta one, in our DFT code, 5 runs (17 to 22 atoms): 98 to 334 s each on 16 vCPUs (AMD EPYC, Intel Xeon)."]}